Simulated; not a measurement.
{"formula": "KBa2TeO6", "space_group": "P2_1/c", "property": "band gap", "method": {"name": "HSE06, without phonons or spin–orbit coupling", "program": "dft", "known_error": "We have no test on such magnets, and in our tests on 44 magnetic insulators of 3d metals HSE06 missed the measured gap by 0.7 eV on average."}, "notes": ["The least direct gap is taken within one spin.", "HSE06's band edges were sought on its k-mesh, at points where the ground state's bands lie at or near their edges, and where its own levels pointed to a narrower gap. So a place that symmetry doesn't fix is usually taken from those bands, and is only rough.", "HSE06 with spin–orbit coupling isn't set up here for magnets.", "Spin–orbit coupling, which is left out, may change this gap.", "Coordinates of k are in the reciprocal axes of the conventional cell.", "The remaining notes are on the crystal's structure and ground state.", "Without a U, r²SCAN can turn an insulating oxide or halide with moments into a metal.", "r²SCAN can give a metal moments that are too large, or that the real one lacks, and can choose the wrong order."], "caution": "The crystal's structure or ground state is in some doubt; see the notes after the results.", "values": {"band_gap_eV": 0.65, "gap_type": "indirect", "valence_top_at": "zone-boundary point k = (0.5, 0, 0)", "conduction_bottom_at": "Γ", "least_direct_gap_eV": 0.76, "least_direct_gap_at": "near k = (0.23, 0, −0.26)", "band_gap_with_spin_orbit_eV": null, "sizes_of_the_largest_moments_within_atomic_spheres_μB": {"O": 0.26}}, "structure": {"cell": {"a": 6.122, "b": 6.336, "c": 10.595, "beta": 124.76}, "sites": [["K", "2a", 0, 0, 0], ["Ba", "4e", 0.2349, 0.0448, 0.747], ["Te", "2d", 0.5, 0, 0.5], ["O", "4e", 0.2123, 0.1716, 0.4664], ["O", "4e", 0.2804, 0.7484, 0.9476], ["O", "4e", 0.3714, 0.0369, 0.2882]], "relaxed_in": "r²SCAN", "starting_structure": "a calculated one from the Alexandria database"}, "ground_state": {"method": "r²SCAN", "program": "dft", "energy_above_hull_meV_per_atom": 55, "band_gap_eV": 0.0, "band_gap_with_spin_orbit_eV": 0.0, "magnetic_order": "ferromagnetic", "kind_of_order_is_decided_in_this_method": false}, "notes_on_the_results": {"notes": ["Both edges belong to the minority spin.", "The structure was relaxed as a metal's, since r²SCAN leaves it no gap.", "The remaining notes are on the crystal's structure and ground state.", "The magnetic order is undecided, since the lowest states are too close to rank with confidence."]}, "run_times": {"this_property": ["HSE06 single point with band energies, 4 runs (20 atoms, 54 k-points, spin-polarised): from 1.9 min (bands at 10 k-points) to 2.5 min (bands at 9 k-points) on 16 vCPUs (Intel Xeon), summing to 8.8 min."]}}